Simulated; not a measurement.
{"formula": "Ni3Cu2Si2", "space_group": "R-3m", "property": "Bader charges", "method": {"name": "r²SCAN, with Bader's analysis of the density", "program": "our DFT code", "known_error": "In our tests on over 100 crystals, our DFT code's and VASP's mean charges of an element differed by 0.01 e in the median, and by about 0.3 e at most, in perchlorates, where our DFT code's match a calculation with all the electrons."}, "notes": ["Sites are numbered by element in the order of the structure's list, and are given only where an element's atoms differ by 0.05 e or more.", "A Bader charge is not an oxidation state: in a salt it's usually smaller, and in an alloy it also counts how the atoms share the space.", "Our own script averages the atoms' charges, and gives any maximum of the density on a bond between two like atoms of a non-metal or metalloid to those atoms.", "Electrons between the atoms, as in an electride, count as an atom's unless the density has a maximum there."], "values": {"mean_charges_e": {"Ni": -0.4, "Cu": 0.08, "Si": 0.51}, "charges_of_unlike_sites_e": {"Ni1": -0.03, "Ni2": -0.58}, "mean_basin_volumes_Å3": {"Ni": 11.1, "Cu": 11.6, "Si": 11.6}}, "structure": {"cell": {"a": 3.864, "c": 18.502}, "sites": [["Ni", "3a", 0, 0, 0], ["Ni", "6c", 0, 0, 0.2708], ["Cu", "6c", 0, 0, 0.1338], ["Si", "6c", 0, 0, 0.4012]], "relaxed_in": "r²SCAN", "starting_structure": "a calculated one from the Alexandria database"}, "ground_state": {"method": "r²SCAN", "program": "our DFT code", "energy_above_hull_meV_per_atom": 67, "magnetic_order": "none"}, "run_times": {"this_property": ["Our DFT code, r²SCAN single point with Bader charges (7 atoms, 1,323 k-points): 19 s on 4 vCPUs (AMD EPYC)."]}}